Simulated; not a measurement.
{"step": "Si• + H₂ → Si–H + H", "site": "a dangling bond on Si, backed by three Si", "place": "0.6 Å into the Si from interface 1, the upper (001) face of Si under HfSiO₄", "stack": "HfSiO₄ on Si(001)", "series": ["a molecule that passivates one dangling bond and frees an H atom (at H114, a dangling bond on Si, backed by three Si) in a stack of HfSiO₄ on Si(001), by the molecule", "the step X• + H₂ → X–H + H (X is the site's own atom), at the dangling bonds in a stack of HfSiO₄ on Si(001)"], "model": "The clean cell has 234 atoms and is 10.9 × 10.9 Å in the plane. It repeats 17 Å of Si and 16 Å of amorphous HfSiO₄, with no vacuum. The cell is a periodic stack of 17 Å of Si(001), at its own r²SCAN lattice in the plane, and 16 Å of amorphous HfSiO₄, of about 5.5 g/cm³. The channel's two faces have 24 Si–O and 4 Si–H bonds, and 2 Si–Si between their own atoms. The film has just enough oxygen to close every shell. The learned potentials NEP89 and PET-MAD melted the film and cooled it over about 160 ps, with restraints that kept the faces' chosen bonds, the layers and a small dipole, and kept it from crystallising. It was chosen from several such quenches for a clean gap and a weak field in the channel, in r²SCAN. r²SCAN made and undid 24 defects in it, to let it settle, and relaxed its atoms and its period. A real interface has many local structures, and this is only one model.", "method": "Plane-wave PAW DFT in our DFT code, with waves that fade out about a cutoff of 510 eV and end at 561, the one k-point (¼, ¼, ¼) and 0.01 eV of Gaussian smearing. A model of springs sketched routes for this step, with its possible partners and the sides from which they meet. A learned potential followed those, and proposed 3 routes. The meta-GGA r²SCAN took a single point at each one's top, and relaxed the ends of each, with all atoms free in a fixed lattice. It ran a climbing-image nudged elastic band of five inner images on 2 of them, and the one with about the lowest top is given, with a preference for the named bonds and for low ends. The screened hybrid HSE06 then relaxed that route's ends and band again. The values in the double range-separated hybrid HISS and the long-range corrected hybrid LC-ωPBE are single points on HSE06's structures. The values in r²SCAN+rVV10 and the GGA RPBE are single points on r²SCAN's structures. The periodic images of each stage's fitted dipole are removed by this study's own model of layered dielectrics. Every functional's start, top and end were solved with a search for lower electronic states. This is one step at one site of one model, and another mechanism can be lower. The energies have no vibrations, tunnelling or temperature.", "known_errors": "Against 10 measured activation energies of H₂'s reaction with dangling bonds and of the H's loss, with zero-point terms, HSE06 was 0.35 eV off on average (16% of their size). That missed our marks, but beat predicting no change between like cases. The others' mean misses were: HISS 0.36 eV (17%), r²SCAN 0.39 eV (18%). At the Si and Ge of a channel, its barriers counted from H₂ in the gas were on average 0.33 eV too low (21%), and its energies to free an H atom 0.48 eV too high (18%). Some of the measured barriers count from H₂ dissolved in the oxide, which could move that first error by 0.1 eV (6%) either way. Those are all in Si, SiGe, SiC or SiO₂, and no other material's, passivant's or step's energy was checked. In 162 cases drawn at random, a wider search from another seed found a top over 0.1 eV lower in r²SCAN for 11, by up to 1.05 eV (65% of its barrier). In 124 cases, VASP's r²SCAN barrier on the same structures differed by 0.01 eV on average (0.9%). A site alone was relaxed once from the clean stack's structure, with no search for lower forms. ", "notes": ["In HSE06 and r²SCAN the H that is given off ends bonded to Hf134, and not as a free atom.", "In r²SCAN another route's end, with the products placed otherwise, lies 0.87 eV under this one's, so the barrier from there is that much higher."], "conventions": "The reaction energy is the end's less the start's. Each is this route's own local minimum, with the reactants or the products side by side, and their lowest form can lie well under it. Atoms keep their numbers in the clean stack, but for added ones and the site's own H, which follow those, and z runs across the layers. Each near atom is given in one periodic image, so a bond may cross the cell's edge. An IAO charge is an atom's charge in our DFT code's intrinsic atomic orbitals.", "bonds_in_HSE06": {"broken": ["H235–H236"], "formed": ["Si103–H235", "Hf134–H236"]}, "barrier_eV": {"HSE06": 1.07, "HISS": 1.08, "LC-ωPBE": 1.03, "r²SCAN": 1.04, "r²SCAN+rVV10": 1.04, "RPBE": 1.12}, "reverse_barrier_eV": {"HSE06": 0.07, "HISS": 0.11, "LC-ωPBE": 0.15, "r²SCAN": 0.05, "r²SCAN+rVV10": 0.05, "RPBE": 0.03}, "reaction_energy_eV": {"HSE06": 1.0, "HISS": 0.97, "LC-ωPBE": 0.88, "r²SCAN": 0.99, "r²SCAN+rVV10": 0.98, "RPBE": 1.08}, "eV over the neutral dangling bond alone and H₂ in the gas": {"start": {"HSE06": 0.14, "HISS": 0.1, "LC-ωPBE": 0.14, "r²SCAN": 0.07, "r²SCAN+rVV10": -0.03, "RPBE": 0.38}, "top": {"HSE06": 1.21, "HISS": 1.19, "LC-ωPBE": 1.17, "r²SCAN": 1.11, "r²SCAN+rVV10": 1.0, "RPBE": 1.5}, "end": {"HSE06": 1.14, "HISS": 1.07, "LC-ωPBE": 1.02, "r²SCAN": 1.06, "r²SCAN+rVV10": 0.95, "RPBE": 1.46}}, "eV over the neutral passivated site alone and a free H atom": {"start": {"HSE06": -0.97, "HISS": -0.94, "LC-ωPBE": -0.85, "r²SCAN": -1.17, "r²SCAN+rVV10": -1.24, "RPBE": -0.96}, "top": {"HSE06": 0.1, "HISS": 0.14, "LC-ωPBE": 0.18, "r²SCAN": -0.13, "r²SCAN+rVV10": -0.21, "RPBE": 0.16}, "end": {"HSE06": 0.03, "HISS": 0.03, "LC-ωPBE": 0.04, "r²SCAN": -0.18, "r²SCAN+rVV10": -0.26, "RPBE": 0.13}}, "reaction_energy_between_the_separated_parts_eV": {"HSE06": 1.11, "HISS": 1.04, "LC-ωPBE": 0.98, "r²SCAN": 1.24, "r²SCAN+rVV10": 1.21, "RPBE": 1.34}, "agreement_of_the_functionals": {"spread_of_the_barrier": "0.09 eV, or 8% of HSE06's barrier", "all_give_the_reaction_energy_one_sign": true}, "paths": {"HSE06": {"distance_along_it_angstrom": [0.0, 0.43, 0.96, 1.63, 2.18, 2.42, 3.11], "uncorrected_energy_eV": [0.0, 0.03, 0.13, 0.38, 1.07, 1.05, 1.0], "lengths_angstrom": {"Si103–H235": [2.58, 2.54, 2.35, 1.99, 1.53, 1.5, 1.48], "Hf134–H236": [3.02, 2.95, 2.82, 2.75, 2.46, 2.37, 2.36], "H235–H236": [0.75, 0.75, 0.75, 0.77, 1.48, 1.79, 2.46]}}, "r²SCAN": {"distance_along_it_angstrom": [0.0, 0.45, 0.96, 1.35, 1.8, 2.29, 3.14], "uncorrected_energy_eV": [0.0, 0.04, 0.12, 0.23, 0.53, 1.04, 0.99], "lengths_angstrom": {"Si103–H235": [2.6, 2.49, 2.34, 2.18, 1.81, 1.52, 1.49], "Hf134–H236": [2.94, 2.92, 2.77, 2.72, 2.66, 2.41, 2.32], "H235–H236": [0.75, 0.75, 0.75, 0.76, 0.86, 1.54, 2.46]}}}, "hydrogen's_vibrations_in_r²SCAN": {"moving_atoms_with_all_others_held": ["H235", "H236"], "harmonic_modes_per_cm": {"start": [206, 286, 402, 482, 581, 4219], "top": ["489i", 320, 487, 523, 649, 1882], "end": [271, 360, 558, 580, 613, 2178], "H₂ in the gas": [4437]}, "zero_point_energy_to_add_eV": {"barrier": {"H": -0.143, "D": -0.102}, "top_over_H₂_in_the_gas": {"H": -0.04, "D": -0.03}, "reverse_barrier": {"H": -0.043, "D": -0.031}, "reaction_energy": {"H": -0.1, "D": -0.071}}}, "rates": {"about": "Estimates as (kT/h) exp(−barrier/kT), with any zero-point term above, and with no entropy or tunnelling. They are for atoms that already lie as at that end, so the supply of a reactant isn't in them. A barrier under 0.15 eV has none, nor has a path with no top between its ends, or an end that is held or that lies over a dip. The isotope ratio is from the harmonic partition functions of the modes above. An error of 0.1 eV is a factor of 18 at 125 °C, and of 6 at 400 °C.", "forward at 125 °C": {"log10_per_second": {"HSE06": 1.2, "HISS": 1.1, "LC-ωPBE": 1.7, "r²SCAN": 1.6, "r²SCAN+rVV10": 1.6, "RPBE": 0.6}, "spread_in_decades": 1.1, "rate_over_that_with_D_for_every_moving_H": 4.6}, "forward at 400 °C": {"log10_per_second": {"HSE06": 6.2, "HISS": 6.1, "LC-ωPBE": 6.5, "r²SCAN": 6.4, "r²SCAN+rVV10": 6.4, "RPBE": 5.8}, "spread_in_decades": 0.7, "rate_over_that_with_D_for_every_moving_H": 2.8}}, "electrons_in_HSE06": {"gap of Si, eV": 1.13, "start": {"iao_charges": {"H235": -0.03, "H236": 0.03, "Si103": -0.04}, "hirshfeld_spins": {"Si103": 0.54}, "localised orbitals over the valence edge of Si": [{"eV": -0.13, "spin": "up", "filling": 1.0, "largest_shares": {"Si103": 0.28, "Si87": 0.04}}, {"eV": 1.29, "spin": "down", "filling": 0.0, "largest_shares": {"Si103": 0.3, "Si104": 0.05}}]}, "top": {"iao_charges": {"H235": -0.05, "H236": 0.01, "Si103": 0.07}, "hirshfeld_spins": {"H236": 0.52, "Si103": 0.1, "Hf134": 0.1}, "localised orbitals over the valence edge of Si": [{"eV": 1.47, "spin": "down", "filling": 0.0, "largest_shares": {"H236": 0.36, "Si103": 0.07, "Hf134": 0.06}}]}, "end": {"iao_charges": {"H235": -0.05, "H236": 0.05, "Si103": 0.06}, "hirshfeld_spins": {"H236": 0.62, "Hf134": 0.12}, "localised orbitals over the valence edge of Si": [{"eV": 1.65, "spin": "down", "filling": 0.0, "largest_shares": {"H236": 0.43, "Hf134": 0.08}}]}}, "ends_in_HSE06": {"start": [{"atom": "H235", "bonds_angstrom": {"H236": 0.751}}, {"atom": "H236", "bonds_angstrom": {"H235": 0.751}}, {"atom": "Si103", "bonds_angstrom": {"Si92": 2.315, "Si93": 2.328, "Si104": 2.372}, "bond_angles_degrees": [108.6, 109.1, 116.7]}], "end": [{"atom": "H235", "bonds_angstrom": {"Si103": 1.485}}, {"atom": "H236", "bonds_angstrom": {"Hf134": 2.36}}, {"atom": "Si103", "bonds_angstrom": {"H235": 1.485, "Si92": 2.34, "Si93": 2.345, "Si104": 2.389}, "bond_angles_degrees": [106.2, 106.6, 106.6, 111.3, 111.9, 113.7]}]}, "near_atoms_in_HSE06_angstrom": {"start": {"H236": [0.44, -0.98, 0.01], "H235": [-0.02, -0.52, -0.38], "O115": [1.0, 1.9, -0.74], "Hf134": [1.59, 1.58, 1.12], "O202": [0.41, 0.53, 2.45], "O135": [-2.3, -0.65, 1.02], "Si103": [-1.01, 0.24, -2.63], "O183": [1.7, -2.09, 1.28], "Si104": [0.68, 1.88, -2.35], "O171": [3.16, 0.17, 0.79], "O209": [-2.49, 2.03, 0.83], "Si127": [-3.12, 0.68, 1.49], "Si162": [3.09, -1.32, 1.52], "Si191": [-2.39, -2.07, 1.78], "O106": [2.71, -1.49, -2.0], "O215": [-1.55, -3.25, 1.0], "Si93": [-0.06, -1.63, -3.65], "Si102": [1.7, -2.73, -2.43], "O113": [1.57, -3.63, -1.1], "Hf214": [2.2, -3.99, 0.74], "Si92": [-2.82, 1.19, -3.7], "Si88": [1.19, -0.29, -5.18], "Si87": [-1.49, 2.56, -5.09]}, "top, those over 0.1 Å from the start": {"H236": [0.0, 0.0, 0.0], "H235": [-1.06, -0.07, -1.03], "O115": [1.06, 1.98, -0.79], "Si103": [-0.93, 0.23, -2.52]}, "end, those over 0.1 Å from the start": {"H236": [0.61, -0.4, 0.25], "H235": [-1.39, -0.15, -1.14], "Si103": [-1.01, 0.21, -2.53]}}, "other_routes_in_r²SCAN": ["Its top lies 0.17 eV over the given one's."], "run_times": ["r²SCAN relaxation in our DFT code (234 atoms): 97 s on 16 vCPUs (AMD EPYC).", "r²SCAN single point with a search for lower states in our DFT code, 5 runs (233 to 235 atoms): 188 to 238 s each on 16 vCPUs (AMD EPYC).", "sketches of the reaction's routes from a model of springs: 2 s on 2 vCPUs (AMD EPYC).", "searches for saddles and their ends with a learned potential, and not DFT (235 atoms): 98 s on one shared H100.", "r²SCAN single point in our DFT code, 3 runs (235 atoms): 77 to 110 s each on 16 vCPUs (AMD EPYC, Intel Xeon).", "r²SCAN relaxation of a reaction's end in our DFT code, 7 runs (233 to 235 atoms): 147 to 361 s each on 16 vCPUs (AMD EPYC, Intel Xeon).", "r²SCAN elastic band in our DFT code, 2 runs (235 atoms): 1,621 to 1,870 s each on 32 vCPUs (AMD EPYC, Intel Xeon).", "HSE06 relaxation in our DFT code (234 atoms): 419 s on 16 vCPUs (AMD EPYC).", "HSE06 single point with a search for lower states in our DFT code, 5 runs (233 to 235 atoms): 37 to 46 s each on one H200.", "HSE06 relaxation of a reaction's end in our DFT code, 3 runs (233 to 235 atoms): 22 to 30 s each on one H200.", "HSE06 elastic band in our DFT code (235 atoms): 203 s on one H200.", "HISS single point with a search for lower states in our DFT code, 4 runs (233 to 235 atoms): 55 to 68 s each on one H200.", "HISS single point with a search for lower states in our DFT code (234 atoms): 94 s on one H100.", "RPBE single point with a search for lower states in our DFT code, 5 runs (233 to 235 atoms): 123 to 399 s each on 16 vCPUs (AMD EPYC, Intel Xeon).", "r²SCAN+rVV10 single point with a search for lower states in our DFT code, 5 runs (233 to 235 atoms): 193 to 406 s each on 16 vCPUs (AMD EPYC, Intel Xeon).", "LC-ωPBE single point with a search for lower states in our DFT code, 5 runs (233 to 235 atoms): 82 to 103 s each on one H200.", "r²SCAN displacements of hydrogen in our DFT code, 3 runs (235 atoms): 846 to 1,309 s each on 16 vCPUs (Intel Xeon)."]}